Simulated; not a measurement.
{"material": "amorphous Si₅₀Se₅₀", "nominal_atomic_percent": {"Se": 50.0, "Si": 50.0}, "how_its_cells_were_made": "A learned potential (a NEP) cooled 6 melts of about 100 atoms (starting temperature 1200 K) at 0.7 K/ps, under 0.3 GPa, and another, PET-MAD, annealed them. VASP, in r²SCAN+rVV10 without spin, then relaxed each glass's atoms and volume at 0 K. The melts were cooled under a load, which was chosen to bring six trial glasses near their measured densities. So fast a quench leaves more disorder than a real glass has, and the composition may really crystallise or unmix.", "cell": "Number 2 of 6. One cell's values scatter about the glass's.", "atoms_in_the_cell": {"Se": 50, "Si": 50}, "structure": {"method": "A learned potential's quench, last relaxed in r²SCAN+rVV10 by our DFT code.", "cubic_cell_side_angstrom": 14.074, "positions_angstrom": {"Se": [[7.74, 10.87, 1.16], [8.98, 2.37, 3.55], [8.26, 5.73, 6.81], [0.06, 10.67, 6.8], [4.51, 10.47, 3.27], [4.68, 13.58, 6.22], [2.73, 2.66, 6.76], [3.68, 6.83, 11.75], [0.79, 9.78, 11.5], [2.85, 1.46, 13.95], [6.63, 4.61, 11.42], [9.89, 8.22, 1.06], [12.59, 3.61, 5.98], [4.77, 4.63, 0.42], [9.7, 5.47, 12.57], [6.74, 7.74, 13.6], [2.05, 13.5, 10.28], [13.15, 5.25, 12.34], [5.25, 1.44, 9.38], [13.98, 6.73, 6.91], [7.12, 13.82, 13.3], [11.65, 10.26, 12.87], [4.16, 11.98, 14.06], [13.75, 1.98, 8.75], [6.99, 9.15, 8.29], [13.54, 7.89, 1.06], [8.87, 12.68, 8.84], [1.13, 10.6, 1.62], [9.95, 1.11, 11.5], [2.05, 3.23, 3.24], [6.67, 2.58, 6.3], [3.01, 8.74, 8.02], [11.27, 6.31, 3.73], [11.65, 7.78, 9.82], [10.21, 8.75, 6.32], [5.28, 5.16, 4.36], [14.02, 0.16, 5.14], [1.59, 4.91, 9.76], [10.53, 0.65, 6.16], [1.47, 8.63, 4.36], [3.1, 7.49, 1.21], [6.99, 8.55, 4.62], [2.86, 13.65, 3.12], [4.76, 5.65, 8.07], [0.36, 12.94, 13.44], [8.22, 9.97, 11.41], [8.06, 5.15, 1.9], [5.6, 1.7, 2.12], [8.03, 11.89, 5.53], [11.48, 11.6, 4.22]], "Si": [[12.21, 1.57, 4.9], [14.02, 0.39, 10.35], [0.95, 4.75, 13.58], [11.51, 5.06, 13.92], [10.73, 9.44, 8.45], [2.6, 4.77, 11.85], [3.16, 1.43, 10.21], [1.62, 6.57, 5.4], [5.49, 6.01, 12.83], [6.78, 13.88, 5.24], [8.84, 3.06, 1.38], [13.31, 11.43, 11.89], [13.53, 0.92, 12.66], [5.01, 7.39, 4.76], [6.14, 12.52, 1.0], [6.16, 4.83, 6.46], [1.83, 2.8, 8.87], [3.64, 7.02, 6.63], [8.71, 10.35, 9.21], [3.07, 11.71, 1.98], [12.56, 12.67, 10.03], [8.05, 8.01, 6.59], [10.31, 13.07, 10.59], [5.73, 3.17, 12.94], [0.79, 2.42, 13.97], [9.0, 0.18, 2.83], [0.61, 14.01, 2.96], [8.6, 6.55, 0.18], [12.64, 10.86, 8.53], [13.68, 12.33, 1.62], [0.34, 2.09, 2.15], [4.76, 1.59, 7.14], [3.63, 2.6, 12.15], [11.61, 6.76, 1.51], [3.47, 8.42, 3.29], [7.02, 1.89, 0.36], [12.73, 4.58, 3.91], [11.28, 0.99, 13.42], [11.48, 11.49, 1.85], [0.75, 8.68, 7.82], [0.91, 5.19, 3.55], [11.07, 2.92, 0.68], [1.11, 6.3, 1.43], [12.23, 2.61, 2.73], [8.94, 12.42, 14.06], [9.79, 11.41, 12.17], [10.54, 13.6, 1.12], [13.55, 9.09, 9.74], [6.61, 13.85, 2.88], [9.81, 13.05, 4.69]]}}, "density": {"method": "The volume that VASP's r²SCAN+rVV10 gave after the learned potential's quench.", "known_error": "It was about 4% under the measured density in 32 chalcogenide glasses and films.", "g_per_cm3": 3.19}, "thermal_conductivity": {"method": "Calculated by the harmonic theory of Allen and Feldman, in r²SCAN+rVV10 without spin, by our plane-wave PAW DFT code. That relaxed the cell's atoms again at its volume, to 0.003 eV/Å, and found its force constants by perturbation theory, at 300 eV and Γ. They were interpolated to 4×4×4 wavevectors, with the long-ranged forces of the Born charges. A mode's diffusivity sums its couplings to the others by the heat flux, and we gave that sum's delta function a Gaussian's standard deviation of 0.61 meV, which is four spacings of the lower half of the modes. The modes have Bose–Einstein statistics, and the structure is frozen at every temperature. Anharmonicity, the long free paths of sound waves, any electrons' heat and a film's interfaces are left out.", "known_error": "It usually reads low, and it failed its check on changes. For about 35 chalcogenide glasses and films at room temperature, it gave a median of about 0.75 of the measured value, and 0.6 to 1.15 for eight in ten. Most bulk selenides read about 0.7, as did Ge₂Sb₂Te₅, the best-measured film, while one laboratory's films and two Te-rich glasses mostly read high. It followed the changes among bulk Ge–Ga–Se glasses, but among like tellurides it did worse than assuming none. Other temperatures are unchecked, and many such glasses soften or crystallise below 600 K.", "at_300_k_w_per_m_k": 0.181, "along_x_y_and_z_at_300_k_w_per_m_k": [0.228, 0.166, 0.151], "by_temperature_w_per_m_k": {"100 K": 0.138, "150 K": 0.158, "200 K": 0.17, "250 K": 0.177, "300 K": 0.181, "400 K": 0.187, "500 K": 0.189, "600 K": 0.191}}, "dielectric_response": {"method": "Perturbation theory in r²SCAN+rVV10 by our DFT code, on one shifted k-point, with the ions' part from the harmonic modes at Γ. One soft mode can dominate that part in a cell.", "known_error": "These weren't checked against measurements, and defect levels in a quenched cell's gap can inflate them. In 99 chalcogenide cells the electronic constant was a median 6% above that of a method in VASP, and the static one 9%.", "electronic_dielectric_constant": 6.39, "static_dielectric_constant": 8.0, "mean_born_charges_e": {"Se": -1.25, "Si": 1.25}}, "run_times": ["r²SCAN+rVV10 relaxation, perturbation theory with a field and Allen–Feldman sums in our DFT code (100 atoms): 742 s on 16 vCPUs (AMD EPYC)."]}